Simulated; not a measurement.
{"formula": "Li4Hg", "space_group": "I4/m", "property": "orbital make-up of the electronic states", "method": {"name": "r²SCAN, with Löwdin's projections of the states", "program": "our DFT code", "known_error": "In our tests on 61 crystals, our DFT code and VASP agreed within 0.05 eV on a centre and 1 point on a share nine times in ten, but another choice of orbitals often changes a share by 10 to 60% of itself, and typically moves a centre by 0.1 eV, or by 0.3 for an early metal's d and 0.7 for a metal's p."}, "notes": ["Our DFT code projects the states on free atoms' orbitals, made orthogonal by Löwdin's method, and our own script averages over energy, so counts and shares are approximate.", "A shell's centre is the mean energy of the middle 80% of its filled states, over all its element's atoms, and its marks are the means around their 10% and 90% points. Its count includes its share of the bonds, so a formally empty shell has one too.", "Energies are from the Fermi level, and states are counted down to −17 eV. A shell may have gaps between its marks, so its centre is a mean and needn't be a level. Weight in a distant band can pull a mark far out, and the centre too.", "Densities of states are of both spins, and are converged to about 5%, except beside narrow peaks and in dips. Those at the Fermi level are averaged over about 0.1 eV, so beside a steep edge they take in its tail.", "These states are calculated without spin–orbit coupling, which would split Hg 5d."], "caution": "Some of these results are doubtful; see the notes after them.", "values": {"filled_shells": {"Hg 5d": {"electrons_per_atom": 10.0, "centre_eV": -7.5, "lower_mark_eV": -7.6, "upper_mark_eV": -7.4}}, "states_at_the_fermi_level_per_eV_per_atom": 0.37, "mean_states_per_eV_per_atom_in_ranges_from_the_fermi_level": {"−1.5 to 0 eV": 0.32, "−0.3 to 0 eV": 0.38, "0 to 0.3 eV": 0.37, "0 to 1.5 eV": 0.31}, "shares_at_the_fermi_level_percent": {"Hg 5d": 1, "the rest": 99}, "states_at_the_fermi_level_per_eV_per_atom_of_its_element": {"Hg 5d": 0.011}}, "structure": {"cell": {"a": 6.42, "c": 4.286}, "sites": [["Li", "8h", 0.2097, 0.3936, 0], ["Hg", "2a", 0, 0, 0]], "relaxed_in": "r²SCAN", "starting_structure": "a calculated one from the Alexandria database"}, "ground_state": {"method": "r²SCAN", "program": "our DFT code", "energy_above_hull_meV_per_atom": 0, "magnetic_order": "none"}, "notes_on_the_results": {"notes": ["Within 1.5 eV of the Fermi level the density of states, per eV and atom and averaged over about 0.1 eV, is highest (0.39) at −0.30 eV. Within 1.5 eV of the Fermi level it is lowest (0.22) at the lower end of that range.", "The rest of the states lies in shells that aren't named, such as most elements' outer s, or in no orbital, as between the atoms. At the Fermi level it is so large that the named shells are a poor description. Most metals' empty p shells aren't projected on, so their neighbours' counts and shares take in part of that weight."]}, "run_times": {"this_property": ["Our DFT code, r²SCAN single point with density of states (5 atoms, 10×10×10 k-mesh, 18×18×18 k-mesh for the density of states): 13 s on 16 vCPUs (Intel Xeon)."]}}